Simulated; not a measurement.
{"formula": "Sc3In", "space_group": "Pm-3m", "property": "dilute substitutional solute", "of": {"solute": "Al"}, "method": {"name": "r²SCAN supercell, relaxed in a fixed cell and corrected for its strain", "program": "dft", "known_error": "In pure non-magnetic metals, plain r²SCAN missed 22 measured heats of solution by 0.13 eV on average and up to 0.5, 32 changes of volume by 0.6 Å³ and up to 3.8, with transition metals' the worst, and 18 bindings with a vacancy by 0.07 eV and up to 0.2, and all three heats at saturation were 0.3 to 0.7 eV too high; no compound was checked; no magnet was checked in this functional."}, "notes": ["One atom of Al took the place of one of In or Sc in a ferromagnetic supercell of 48 atoms that repeats every 11.1 Å, and the atoms were relaxed in the fixed cell. Each of two unlike sites was calculated.", "The remaining notes are on the crystal's structure and ground state.", "A real form can lie above another if it is made at high pressure or temperature. DFT can also misrank two forms, as r²SCAN puts rutile above anatase, and hcp Co above bcc.", "r²SCAN can give a metal moments that are too large, or that the real one lacks, and can choose the wrong order."], "structure": {"cell": {"a": 4.525}, "sites": [["Sc", "3c", 0, 0.5, 0.5], ["In", "1a", 0, 0, 0]], "relaxed_in": "r²SCAN", "starting_structure": "a calculated one from the Materials Project"}, "values": {"replaces": "In", "heat_of_solution_from_its_element_eV": -1.02, "chemical_potential_of_the_replaced_atom_for_that_heat_from_its_element_eV": -1.46, "heat_of_solution_at_saturation_eV": 0.16, "change_of_volume_Å3_per_solute_atom": -4.9}, "ground_state": {"method": "r²SCAN", "program": "dft", "energy_above_hull_meV_per_atom": 17, "magnetic_order": "ferromagnetic"}, "notes_on_the_results": {"notes": ["Its heat of solution on In is −1.02 eV, counted from fcc Al (space group Fm-3m), so dissolving it gives off heat. That is for the growth of the host that favours the solute most, with a chemical potential, counted from the element at 0 K, of −1.46 eV for In, in equilibrium with elemental Sc. The heat would be −0.07 eV on Sc, in the growth that favours each. So those differences needn't be site preferences. The Al prefers the site of In to that of Sc by 0.98 eV where the host is grown poorest in In, and the site of In to that of Sc by 0.87 eV where it is poorest in Sc. At saturation the heat on In is 0.16 eV, with chemical potentials, counted from the elements at 0 K, of −1.10 eV for Al and −1.38 eV for In, in equilibrium with solid Sc₃Al from the Materials Project. The higher the heat at saturation, the less dissolves.", "With the Al on In, relaxing moves the nearest atoms: 12 Sc by 0.03 Å inwards. The Al stays on the site, and as nearest neighbours has 12 Sc at 3.17 Å. By the cell's stress and the host's bulk modulus, each atom of Al would shrink the crystal by 4.9 Å³, or 21% of a mean atom's volume. The Al has next to no moment. It changes the crystal's net moment by −0.13 μB.", "On Sc the Al would change the volume by −7.9 Å³, and has 8 Sc at 3.11 Å and 4 In at 3.24 Å.", "No site between the atoms was calculated. Each cell was relaxed again after the Al had been pushed 0.3 Å off its place, so that no symmetry could hold it. That gained no more than 0.02 eV. A lower form may still have been missed. Zero-point motion and the entropy of vibrations are left out.", "The remaining notes are on the crystal's structure and ground state.", "The crystal lies 17 meV per atom above another structure of this formula, a measured one (COD 2310365) in space group P6_3/mmc."]}, "run_times": {"this_property": ["Choice of a supercell: 4 s on 16 vCPUs (AMD EPYC).", "r²SCAN single point (4 atoms, 1,620 k-points, spin-polarised): 1.9 min on 4 vCPUs (Intel Xeon 6975P-C).", "r²SCAN single point, 4 runs (spin-polarised): from 30 s (4 atoms, 1,620 k-points) to 7.5 min (48 atoms, 135 k-points) on 16 vCPUs, summing to 11 min.", "r²SCAN relaxation in a fixed cell, 6 runs (48 atoms, 20 k-points, spin-polarised): from 26 s (2 steps) to 4.9 min (5 steps) on 16 vCPUs, summing to 14 min.", "Together these used 6.8 vCPU-hours.", "Its runs, timed or not, include those on the perfect crystal, but not any shared ones behind its elements' energies and its competing phases."]}}